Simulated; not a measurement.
{"formula": "CsYIn2Br6", "space_group": "R3", "property": "orbital make-up of the electronic states", "method": {"name": "r²SCAN+rVV10, with Löwdin's projections of the states", "program": "our DFT code", "known_error": "In our tests on 61 crystals, our DFT code and VASP agreed within 0.05 eV on a centre and 1 point on a share nine times in ten, but another choice of orbitals often changes a share by 10 to 60% of itself, and typically moves a centre by 0.1 eV, or by 0.3 for an early metal's d and 0.7 for a metal's p."}, "notes": ["Our DFT code projects the states on free atoms' orbitals, made orthogonal by Löwdin's method, and our own script averages over energy, so counts and shares are approximate.", "A shell's centre is the mean energy of the middle 80% of its filled states, over all its element's atoms, and its marks are the means around their 10% and 90% points. Its count includes its share of the bonds, so a formally empty shell has one too.", "Energies are from the valence-band top, and states are counted down to −17 eV. A shell may have gaps between its marks, so its centre is a mean and needn't be a level. Weight in a distant band can pull a mark far out, and the centre too.", "The shares of the highest filled and the lowest empty state are means over any states that are degenerate with them. Those within 0.3 eV can differ, since a flatter band nearby can outweigh that state.", "The rest of the states lies in shells that aren't named, such as most elements' outer s, or in no orbital, as between the atoms. Most metals' empty p shells aren't projected on, so their neighbours' counts and shares take in part of that weight.", "The empty d shell of Cs isn't projected on, so the other atoms' shares take in part of that weight.", "The d shell of Y is wide enough to take in part of the neighbours' states, so its weight in the filled states can be too high.", "These states are calculated without spin–orbit coupling, which would split Br 4p, Cs 5p and In 5p.", "The remaining notes are on the crystal's structure and ground state.", "The gap of a halide in r²SCAN+rVV10 is typically 25 to 35% too narrow, by our tests."], "caution": "The crystal's structure or ground state is in some doubt; see the notes after the results.", "values": {"filled_shells": {"Cs 5p": {"electrons_per_atom": 6.0, "centre_eV": -7.65, "lower_mark_eV": -7.7, "upper_mark_eV": -7.5}, "Y 4d": {"electrons_per_atom": 1.6, "centre_eV": null, "lower_mark_eV": null, "upper_mark_eV": -1.6}, "In 5s": {"electrons_per_atom": 1.9, "centre_eV": -2.28, "lower_mark_eV": -4.5, "upper_mark_eV": -0.2}, "In 5p": {"electrons_per_atom": 0.8, "centre_eV": null, "lower_mark_eV": null, "upper_mark_eV": -1.3}, "Br 4p": {"electrons_per_atom": 5.4, "centre_eV": -2.25, "lower_mark_eV": -3.5, "upper_mark_eV": -1.2}}, "shares_within_0.3_eV_of_the_valence_band_top_percent": {"Br 4p": 48, "In 5s": 45, "In 5p": 3, "Y 4d": 2, "the rest": 1}, "shares_within_0.3_eV_of_the_conduction_band_bottom_percent": {"In 5p": 46, "Y 4d": 38, "Br 4p": 5, "the rest": 11}, "shares_of_the_highest_filled_state_percent": {"In 5s": 46, "Br 4p": 46, "In 5p": 4, "Y 4d": 3, "the rest": 1}, "shares_of_the_lowest_empty_state_percent": {"In 5p": 63, "Y 4d": 17, "Br 4p": 4, "the rest": 16}}, "structure": {"cell": {"a": 8.333, "c": 18.937}, "sites": [["Cs", "3a", 0, 0, 0], ["Y", "3a", 0, 0, 0.4621], ["In", "3a", 0, 0, 0.2437], ["In", "3a", 0, 0, 0.7707], ["Br", "9b", 0.0475, 0.3047, 0.539], ["Br", "9b", 0.0419, 0.7654, 0.3648]], "relaxed_in": "r²SCAN+rVV10", "starting_structure": "a calculated one from the Alexandria database"}, "ground_state": {"method": "r²SCAN+rVV10", "program": "our DFT code", "energy_above_hull_meV_per_atom": 72, "magnetic_order": "none"}, "notes_on_the_results": {"notes": ["Part of Y 4d lies far down, among the s bands, which pull its lower mark down to −13.5 eV, and can pull its centre too, which comes out at −3.71 eV, so neither is given as a value.", "Part of In 5p lies far down, among the s bands, which pull its lower mark down to −14.5 eV, and can pull its centre too, which comes out at −4.18 eV, so neither is given as a value.", "The highest energy at which Cs 5p holds most of the states is −7.61 eV, and the next band begins 2.90 eV above that.", "The remaining notes are on the crystal's structure and ground state.", "The crystal's relaxation moved far from the starting structure."]}, "run_times": {"this_property": ["Our DFT code, r²SCAN+rVV10 single point with density of states (10 atoms, 4×4×4 k-mesh, 9×9×9 k-mesh for the density of states): 48 s on 16 vCPUs (Intel Xeon)."]}}